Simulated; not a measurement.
{"material": "amorphous SiO₂/largely crystalline HfO₂ with an oxide layer of 50% Ba and 50% Yb", "family": "dipole layers between amorphous silica and largely crystalline hafnia", "design": {"dopant": "Ba", "codopant": "Yb", "share": 50}, "added_cations_1e14_per_cm2": {"Ba": 3.63, "Yb": 3.63}, "method": "Learned potentials made this structure. NEP89 quenched the two films, and PET-MAD relaxed them, and then, with every mass set to 25 u, melted the middle of the stack at 5000 K, held it at 3200 K for 4.5 ps, cooled it to 1400 K in 9 ps and then to 100 K, and relaxed it. r²SCAN in VASP at 420 eV (PAW, Γ point, dipole correction) then relaxed it for up to 12 steps, towards 0.12 eV/Å. Atoms tagged 0 stayed where the potentials put them, and those tagged 2 moved as one body. A threshold shift is the vacuum step of a blank, which is the same stack with a layer of HfO₂, less this stack's. The learned potential is poor for open 4f shells, so it melted Lu in place of Yb, and only the DFT relaxation tells the two apart. There Yb is trivalent, with its 4f electrons held in the core, so their levels are left out of the gap. Our DFT code has no PAW file of Eu, Gd or Yb with 4f in the core, so VASP calculated these cells. The undoped ones are our DFT code's.", "check_against_measurements": {"summary": "This method missed its check against measured shifts twice. At first, against the stack with no layer, only three of La, Al, Y, Mg and Sc had the right sign, where four were asked. The blank was brought in after that, and Ti, Ta, Sr and three lanthanides were tried, the last with Y standing in for them in the melt. Differences between layers were then 0.32 V off (root mean square), where 0.25 was allowed and predicting no change gives 0.44. Against the blank, ten of the 11 shifts were too negative, and two of the three measured as positive weren't reproduced. The most negative shift was about twice the largest reported for it, and for the four new elements with negative measured shifts, differences were no better than predicting none. So the check supports a large change's direction, and not its size. Most measured doses are unknown, and two values are inferred from abstracts. The other elements, and the gap, thickness and energy, are unchecked.", "properties": {"threshold shift": {"bar": "missed, with differences between layers 0.32 V off, where 0.25 was allowed and predicting no change gives 0.44, and two of three measured positive shifts not reproduced", "least_change_taken_as_resolved": "0.75 V"}}}, "limits": "There is no silicon channel, gate metal or fixed charge, and the layer was put at the interface by hand. The potentials have no explicit long-range electrostatics. PET-MAD's energies favour large dipoles more than r²SCAN's do, so it probably exaggerates differences between layers. The slab's free faces can set its gap. The melt's height is fixed by an assumed volume for each oxide, which the added thickness mostly repeats.", "zero_of_the_shifts": "The blank only adds HfO₂ to HfO₂, which should shift nothing, yet its vacuum step lies 0.26 ± 0.05 V from that of the stack with no layer, for an unknown cause. So the zero of these shifts is unsure by about that much, and those from the blank were mostly more negative than the measured ones.", "cells": 127, "threshold_shift_V": {"mean": -0.922, "standard_error": 0.08}, "added_thickness_angstrom": {"mean": 2.783, "standard_error": 0.023}, "slab_gap_r2SCAN_plus_HSE06_opening_eV": {"mean": 4.895, "standard_error": 0.053}, "energy_per_cation_from_crystalline_oxide_eV": {"mean": -0.804, "standard_error": 0.03}, "single_cells_shifts_V": [-0.1, -0.55, -1.43, -1.58, -2.24, -0.37, 0.62, -1.26, 0.24, -1.74, -1.34, -1.15, 0.7, -1.94, 0.94, -1.15, -1.89, -0.94, -1.46, 0.08, -1.9, -0.29, 0.18, -1.56, -1.07, 1.07, -1.36, -0.72, -0.48, -1.31, -0.86, -2.64, -0.76, 0.17, 0.6, -1.28, -2.42, -1.28, 0.94, 0.35, -0.08, -0.79, -0.6, -1.11, -1.55, -0.29, -0.98, 0.12, -2.28, -0.56, -0.47, -0.15, -1.44, -0.99, -1.22, -0.48, -1.47, -0.03, -1.05, -0.76, -0.72, -1.32, -1.49, -2.92, -2.16, 0.17, -1.73, -1.37, -2.98, -1.62, -0.91, 0.52, -0.64, -0.51, -0.51, -0.73, -0.48, -1.13, -2.18, -0.56, -1.15, -1.59, -2.25, -0.68, 0.32, -1.46, 0.12, -2.63, -0.73, -2.37, -1.18, 0.81, -1.37, -1.14, -0.63, -1.76, -1.35, -2.36, -0.04, -0.9, -2.52, -0.97, -0.64, -1.07, -0.18, -1.66, -0.42, -0.66, -2.36, -0.35, -1.57, -2.09, -0.96, 0.29, -2.72, -1.29, -1.12, 0.15, 0.01, 0.45, -0.67, 0.79, -0.64, -0.98, -1.04, -1.07, -0.73], "report": "Means over 127 cells, each ± its standard error. Learned potentials melted, quenched and relaxed them, and r²SCAN relaxed their middles further.\nLeft out: 1 because the gap was under 0.2 eV.\nThreshold shift from the blank: −0.92 ± 0.08 V. Single cells scatter by 0.90 V, with quartiles of −1.46, −0.97 and −0.40 V.\nThat is a dipole of −0.34 ± 0.03 D for each added cation, counted positive where the hafnia's side is positive.\nFrom the stack with no layer, the shift would be −0.65 ± 0.08 V. The check against measurements didn't settle which zero is better.\nFormal ionic charges on the same atoms, with no electronic screening, would give −0.98 ± 0.33 V from the blank.\nNo measured shift was compared for Ba.\nNo measured shift was compared for Yb.\nBa: effective coordination number 5.4, with Ba–O bonds of 2.71 Å. Of its oxygens, 56% also bind Si and 50% Hf. Its depths have a standard deviation of 2.0 Å.\nYb: effective coordination number 5.1, with Yb–O bonds of 2.19 Å. Of its oxygens, 45% also bind Si and 55% Hf. Its depths have a standard deviation of 2.1 Å.\nAgainst the stack with no layer, Si–O–Si bridges change by −1.9 ± 0.2 a cell, and oxygens on just one Si by +4.0 ± 0.4. Against the blank, whose HfO₂ itself opens about two bridges, they change by +0.1 ± 0.2 and −0.1 ± 0.3.\nThickness added to the stack with no layer: +2.78 ± 0.02 Å. The melt was held 2.86 Å taller, by an assumed 39.5 Å³ for each added cation with its oxygen, so this thickness mostly repeats an input.\nGap of the whole slab: 4.89 ± 0.05 eV, against 5.09 in the blank. It is r²SCAN's mean of 3.83 eV, plus the 1.06 eV that HSE06 adds in 4 of the cells.\nIn r²SCAN the highest filled state lies 91% on O, with 21% in the two unmelted outer layers. In r²SCAN the lowest empty state lies 47% on Hf, 32% on O, 14% on Si, 6% on Yb, with 62% in the two unmelted outer layers. A state's shares are of its weight inside VASP's PAW spheres, and another division would give other shares.\nEnergy to take in a cation from BaO (space group 225, relaxed in r²SCAN in VASP) and Yb₂O₃ (space group 206, relaxed in r²SCAN in VASP): −0.80 ± 0.03 eV. It includes what the fast quench leaves in the glass.\nThe learned potential is poor for open 4f shells, so it melted Lu in place of Yb, and only the DFT relaxation tells the two apart. The undoped ones are our DFT code's.\nr²SCAN's root mean square force on the melted atoms was 0.24 eV/Å before it relaxed them. The largest force left in a cell has a median of 0.22 eV/Å, and is at most 1.72.", "run_times": ["melt and quench of 2 cells with the learned potential PET-MAD, 64 runs (162 atoms): 2,030 to 5,521 s each on 4 vCPUs (AMD EPYC, Intel Xeon).", "r²SCAN relaxation in VASP, 128 runs (162 atoms): 865 to 6,816 s each on 16 vCPUs (AMD EPYC, Intel Xeon).", "HSE06 single point in VASP, 4 runs (162 atoms): 1,138 to 2,024 s each on 16 vCPUs (AMD EPYC, Intel Xeon)."]}